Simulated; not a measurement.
{"material": "PdSn₄ on Si(001)", "family": "metallic compounds on silicon and germanium", "design": {"semiconductor": "Si", "face": "(001)", "contact": "PdSn4"}, "name": "PdSn₄ on Si(001)", "semiconductor": "Si", "semiconductor_face": "(001)", "contact": "PdSn4", "contact_structure": "relaxed from COD 1536196", "contact_space_group": "Ccce", "spin": "none, so any magnetic order is left out", "terminating_element": null, "segregated_element": null, "method": "Periodic cells of alternating semiconductor and contact, each with two interfaces and its own orientation of the contact, which takes the strain. The learned potential PET-MAD chose each cell's endings and arrangement. Our DFT code then relaxed all but the semiconductor's middle in r²SCAN (with that build's own PAW datasets, at 480 eV). That build's own runs of the bulk crystals set its energies and levels against tables of the crystals' lattices, energies of formation and HSE06 band edges. Those tables and the comparison with measurements were made beforehand, with older builds of our DFT code. The potential searched the cell twice, on slabs with 6 and with 12 Å of the contact, and the first structure was kept unless the second was over 0.02 J/m² lower by that potential. A barrier joins r²SCAN's Fermi level to the bulk's HSE06 band edges through the electrostatic potential in that middle, with spin–orbit coupling in the valence edge. It and the interface energy are means of the cell's two interfaces. The interface energy is against the bulk semiconductor and the strained contact, whose strain energy is the learned potential's, at the chemical potentials given, which are in the middle of any range that is left free, and against the pure element for any added atoms. That with no reservoir has each cell at the potentials that favour it least, of those that the two crystals allow. A relaxation has settled once its forces are under 0.12 eV/Å and the next step promises under 0.03 eV, or once they are under 0.35 eV/Å and two steps have gained under 0.03 eV.", "check_against_measurements": {"summary": "This method failed its comparison with measurements on such contacts. Against published barriers of 12 compound contacts on Si and Ge, half of them sputtered nitrides and most with one reading, it was 0.30 eV off (root mean square). The difference between two contacts was 0.36 eV off, which is worse than the 0.26 eV of predicting none, and had the right sign in only 7 of 18 pairs that differ by 0.2 eV or more. Three of the nitrides, including the worst miss, had an amorphous layer at the interface, which the calculation lacks, but it fails without them too. SiGe and interface energies are unchecked. So these values are this method's, and aren't known to be a real contact's.", "properties": {}}, "notes": ["with one cell, the barrier is that of the arrangement found, and another search could give a different one", "every interface is clean and at 0 K; the search lets the outer 3 to 4 Å of each crystal mix, which for a reactive metal can take up most or all of the contact, as that may be only 11 Å thick", "the search is short and can miss the lowest arrangement, and the barriers have no image lowering or band bending", "the k-mesh is shifted to leave out the zone's centre, so states at a band's very edge aren't sampled; a negative barrier means that the Fermi level lies in the band, and its size is rough", "VASP supplied the band edges' small steps from the k-mesh to the true extrema, and the spin–orbit shift"], "electron_barrier_eV": 0.69, "hole_barrier_eV": 0.43, "hse06_band_gap_eV": 1.12, "interface_energy_J_per_m2": 0.49, "interface_energy_with_no_reservoir_J_per_m2": 0.96, "values_are": "means over the cells", "cells_without_a_result": 0, "barrier_standard_error_eV": 0.14, "barrier_standard_error_is": "from the 0.14 eV by which such a contact's cells usually scatter", "chemical_potentials_against_the_elements_eV": {"Si": 0.0, "Pd": -0.63, "Sn": -0.16}, "cells": [{"contact_face": "(010)", "contact_strains_percent": [-5.5, -6.3], "area_angstrom2": 74.0, "formula": "Pd15Si94Sn32", "electron_barrier_eV": 0.69, "hole_barrier_eV": 0.43, "interface_energy_J_per_m2": 0.49, "rough_electron_barriers_at_the_semiconductors_upper_and_lower_faces_from_the_field_in_its_middle_eV": [0.62, 0.77], "k_mesh": [4, 4, 1], "largest_force_eV_per_angstrom": 0.08, "relaxation_settled": true, "thickest_mixed_layer_angstrom": 0.7, "contact_atoms": 47, "contact_atoms_over_3.6_angstrom_from_the_semiconductors": 28, "structure_from_the_learned_potential": {"lattice_angstrom": [[3.846, 7.693, 0.0], [-7.693, 3.846, 0.0], [-1.015, 1.151, 40.232]], "species": ["Sn", "Sn", "Pd", "Sn", "Sn", "Sn", "Sn", "Pd", "Pd", "Sn", "Pd", "Si", "Sn", "Pd", "Si", "Si", "Si", "Pd", "Si", "Si", "Si", "Si", "Si", "Si", "Si", "Si", "Si", "Si", "Si", "Si", "Si", "Si", "Si", "Si", "Si", "Si", "Si", "Si", "Si", "Si", "Si", "Si", "Si", "Si", "Si", "Si", "Si", "Si", "Si", "Si", "Si", "Si", "Si", "Si", "Si", "Si", "Si", "Si", "Si", "Si", "Si", "Si", "Si", "Si", "Si", "Si", "Si", "Si", "Si", "Si", "Si", "Si", "Si", "Si", "Si", "Si", "Si", "Si", "Si", "Si", "Si", "Si", "Si", "Si", "Si", "Si", "Si", "Si", "Si", "Si", "Si", "Si", "Si", "Si", "Si", "Si", "Si", "Si", "Si", "Si", "Si", "Si", "Si", "Si", "Si", "Si", "Si", "Si", "Sn", "Pd", "Pd", "Pd", "Sn", "Pd", "Sn", "Sn", "Sn", "Sn", "Pd", "Sn", "Sn", "Sn", "Sn", "Sn", "Sn", "Sn", "Sn", "Sn", "Sn", "Pd", "Pd", "Pd", "Pd", "Sn", "Sn", "Sn", "Sn", "Sn", "Sn", "Sn", "Sn"], "cartesian_positions_angstrom": [[0.937, 3.119, -16.401], [-5.168, 3.653, -16.539], [-1.509, 1.837, -16.201], [-3.798, 7.824, -16.372], [-2.406, 4.395, -16.276], [-0.209, 8.407, -16.148], [3.004, 6.853, -16.074], [-6.817, 4.738, -14.762], [-2.086, 6.598, -14.764], [0.407, 5.624, -14.758], [-2.289, 9.535, -14.765], [-1.264, 1.656, -13.846], [-4.731, 6.214, -13.84], [-1.75, 3.92, -13.351], [-5.819, 3.398, -12.928], [-1.95, 8.075, -12.858], [1.881, 7.356, -12.77], [1.941, 4.712, -12.778], [-3.689, 3.802, -11.815], [-0.028, 3.872, -11.71], [-0.039, 7.752, -11.504], [-3.829, 11.432, -11.485], [-3.86, 7.766, -11.497], [-3.832, 5.709, -10.32], [0.035, 1.944, -10.291], [-3.804, 2.011, -10.228], [-0.064, 5.754, -10.236], [-3.855, 9.601, -10.048], [-5.744, 5.764, -8.909], [-1.881, 1.947, -8.877], [-1.963, 5.753, -8.861], [-1.866, 9.637, -8.813], [1.855, 5.767, -8.82], [-5.774, 7.672, -7.497], [-1.912, 7.686, -7.491], [1.915, 7.712, -7.495], [-1.916, 3.846, -7.484], [-5.765, 3.875, -7.48], [0.002, 7.694, -6.12], [-3.841, 3.849, -6.121], [-3.846, 7.694, -6.132], [-7.698, 3.85, -6.127], [0.004, 3.841, -6.121], [0.0, 9.616, -4.76], [-3.846, 5.77, -4.76], [-3.846, 9.616, -4.76], [0.0, 1.923, -4.76], [0.0, 5.77, -4.76], [1.923, 5.77, -3.4], [-1.923, 1.923, -3.4], [-1.923, 5.77, -3.4], [-1.923, 9.616, -3.4], [-5.77, 5.77, -3.4], [1.923, 7.693, -2.04], [-1.923, 3.846, -2.04], [-1.923, 7.693, -2.04], [-5.77, 3.846, -2.04], [-5.77, 7.693, -2.04], [-3.846, 7.693, -0.68], [-7.693, 3.846, -0.68], [0.0, 3.846, -0.68], [-0.0, 7.693, -0.68], [-3.846, 3.846, -0.68], [-3.846, 9.616, 0.68], [0.0, 1.923, 0.68], [-0.0, 5.77, 0.68], [-0.0, 9.616, 0.68], [-3.846, 5.77, 0.68], [-1.923, 5.77, 2.04], [-1.923, 9.616, 2.04], [-5.77, 5.77, 2.04], [1.923, 5.77, 2.04], [-1.923, 1.923, 2.04], [-1.923, 7.693, 3.4], [-5.77, 3.846, 3.4], [-5.77, 7.693, 3.4], [1.923, 7.693, 3.4], [-1.923, 3.846, 3.4], [0.0, 3.846, 4.76], [-0.0, 7.693, 4.76], [-3.846, 3.846, 4.76], [-3.846, 7.693, 4.76], [-3.846, 11.539, 4.76], [-0.01, 5.775, 6.138], [-0.012, 9.614, 6.122], [-3.836, 5.764, 6.127], [-3.844, 9.615, 6.113], [-0.0, 1.924, 6.121], [1.936, 5.786, 7.472], [-5.762, 5.705, 7.474], [-1.934, 1.954, 7.473], [-1.935, 9.583, 7.492], [-1.932, 5.799, 7.531], [-5.707, 7.659, 8.759], [1.91, 7.731, 8.831], [-1.973, 3.862, 8.868], [-5.81, 3.779, 8.874], [-1.916, 7.719, 8.945], [0.062, 3.859, 10.062], [3.794, 7.687, 10.242], [-3.918, 3.798, 10.268], [-3.884, 7.661, 10.276], [0.056, 7.751, 10.273], [0.393, 5.733, 11.421], [0.124, 2.029, 11.53], [-4.508, 9.557, 11.553], [-4.213, 5.733, 11.606], [-3.526, 1.937, 11.712], [-1.898, 4.945, 12.645], [-3.743, 11.463, 12.816], [-1.601, 2.306, 13.167], [-5.88, 6.263, 13.197], [-1.901, 9.395, 13.24], [1.677, 5.518, 13.42], [-4.147, 7.991, 14.693], [-0.82, 6.75, 14.834], [2.103, 7.75, 14.819], [0.129, 3.729, 14.877], [-3.46, 5.438, 14.87], [-5.951, 4.282, 14.972], [-3.301, 2.732, 15.25], [-1.028, 6.944, 17.836], [-6.83, 4.966, 17.742], [-3.614, 5.224, 17.586], [2.072, 7.121, 17.772], [-1.24, 9.984, 17.815], [0.679, 4.298, 17.754], [-3.85, 8.374, 17.647], [-1.94, 2.543, 17.924], [-1.496, 4.756, 19.419], [-3.448, 10.509, 19.415], [-5.278, 6.646, 19.318], [0.452, 8.576, 19.531], [-4.88, 8.813, 20.951], [-2.93, 3.07, 21.243], [-3.117, 6.237, 21.079], [2.625, 8.122, 21.169], [-0.058, 6.388, 21.252], [-5.707, 4.427, 20.866], [-1.748, 8.992, 21.159], [0.202, 3.236, 20.983]]}, "structure_relaxed_in_r2scan": {"lattice_angstrom": [[3.846, 7.693, 0.0], [-7.693, 3.846, 0.0], [-1.248, 1.053, 40.181]], "species": ["Sn", "Sn", "Pd", "Sn", "Sn", "Sn", "Sn", "Pd", "Pd", "Sn", "Pd", "Si", "Sn", "Pd", "Si", "Si", "Si", "Pd", "Si", "Si", "Si", "Si", "Si", "Si", "Si", "Si", "Si", "Si", "Si", "Si", "Si", "Si", "Si", "Si", "Si", "Si", "Si", "Si", "Si", "Si", "Si", "Si", "Si", "Si", "Si", "Si", "Si", "Si", "Si", "Si", "Si", "Si", "Si", "Si", "Si", "Si", "Si", "Si", "Si", "Si", "Si", "Si", "Si", "Si", "Si", "Si", "Si", "Si", "Si", "Si", "Si", "Si", "Si", "Si", "Si", "Si", "Si", "Si", "Si", "Si", "Si", "Si", "Si", "Si", "Si", "Si", "Si", "Si", "Si", "Si", "Si", "Si", "Si", "Si", "Si", "Si", "Si", "Si", "Si", "Si", "Si", "Si", "Si", "Si", "Si", "Si", "Si", "Si", "Sn", "Pd", "Pd", "Pd", "Sn", "Pd", "Sn", "Sn", "Sn", "Sn", "Pd", "Sn", "Sn", "Sn", "Sn", "Sn", "Sn", "Sn", "Sn", "Sn", "Sn", "Pd", "Pd", "Pd", "Pd", "Sn", "Sn", "Sn", "Sn", "Sn", "Sn", "Sn", "Sn"], "cartesian_positions_angstrom": [[1.219, 3.372, -16.25], [-4.936, 3.733, -16.412], [-1.224, 1.902, -16.24], [-3.479, 7.855, -16.367], [-2.031, 4.451, -16.265], [0.044, 8.535, -16.123], [3.266, 6.918, -16.038], [-6.63, 4.905, -14.663], [-1.611, 6.709, -14.827], [0.913, 5.837, -14.316], [-2.154, 9.606, -14.64], [-1.088, 1.999, -13.861], [-4.059, 5.717, -14.059], [-1.859, 4.154, -13.17], [-5.87, 3.452, -12.835], [-2.044, 8.047, -12.838], [1.848, 7.796, -12.752], [1.61, 3.471, -13.134], [-3.788, 3.819, -11.68], [-0.111, 3.825, -11.587], [-0.117, 7.774, -11.481], [-3.917, 11.447, -11.448], [-4.126, 7.708, -11.688], [-3.912, 5.774, -10.307], [-0.04, 1.913, -10.198], [-3.862, 1.994, -10.166], [-0.089, 5.77, -10.224], [-3.959, 9.518, -10.16], [-5.794, 5.764, -8.87], [-1.947, 1.924, -8.812], [-2.01, 5.767, -8.879], [-1.98, 9.613, -8.853], [1.826, 5.752, -8.818], [-5.806, 7.672, -7.478], [-1.947, 7.686, -7.498], [1.883, 7.685, -7.471], [-1.955, 3.86, -7.483], [-5.816, 3.846, -7.494], [-0.032, 7.689, -6.118], [-3.879, 3.844, -6.129], [-3.867, 7.695, -6.128], [-7.722, 3.847, -6.12], [-0.029, 3.846, -6.118], [0.0, 9.616, -4.76], [-3.846, 5.77, -4.76], [-3.846, 9.616, -4.76], [0.0, 1.923, -4.76], [0.0, 5.77, -4.76], [1.923, 5.77, -3.4], [-1.923, 1.923, -3.4], [-1.923, 5.77, -3.4], [-1.923, 9.616, -3.4], [-5.77, 5.77, -3.4], [1.923, 7.693, -2.04], [-1.923, 3.846, -2.04], [-1.923, 7.693, -2.04], [-5.77, 3.846, -2.04], [-5.77, 7.693, -2.04], [-3.846, 7.693, -0.68], [-7.693, 3.846, -0.68], [0.0, 3.846, -0.68], [0.0, 7.693, -0.68], [-3.846, 3.846, -0.68], [-3.846, 9.616, 0.68], [0.0, 1.923, 0.68], [0.0, 5.77, 0.68], [0.0, 9.616, 0.68], [-3.846, 5.77, 0.68], [-1.923, 5.77, 2.04], [-1.923, 9.616, 2.04], [-5.77, 5.77, 2.04], [1.923, 5.77, 2.04], [-1.923, 1.923, 2.04], [-1.923, 7.693, 3.4], [-5.77, 3.846, 3.4], [-5.77, 7.693, 3.4], [1.923, 7.693, 3.4], [-1.923, 3.846, 3.4], [0.0, 3.846, 4.76], [0.0, 7.693, 4.76], [-3.846, 3.846, 4.76], [-3.846, 7.693, 4.76], [-3.846, 11.539, 4.76], [-0.003, 5.773, 6.137], [-0.002, 9.613, 6.117], [-3.829, 5.766, 6.124], [-3.844, 9.616, 6.108], [0.004, 1.925, 6.124], [1.942, 5.791, 7.476], [-5.751, 5.718, 7.473], [-1.927, 1.949, 7.477], [-1.931, 9.586, 7.471], [-1.923, 5.797, 7.526], [-5.699, 7.672, 8.764], [1.917, 7.729, 8.843], [-1.959, 3.861, 8.86], [-5.797, 3.779, 8.845], [-1.899, 7.727, 8.916], [0.069, 3.865, 10.064], [3.827, 7.698, 10.227], [-3.909, 3.788, 10.243], [-3.847, 7.667, 10.261], [0.05, 7.765, 10.269], [0.274, 5.75, 11.424], [0.131, 2.029, 11.512], [-4.383, 9.573, 11.548], [-4.224, 5.729, 11.544], [-3.522, 1.952, 11.705], [-1.933, 4.966, 12.683], [-3.697, 11.468, 12.825], [-1.592, 2.306, 13.156], [-5.849, 6.259, 13.164], [-1.837, 9.378, 13.308], [1.708, 5.589, 13.292], [-4.188, 8.04, 14.7], [-0.838, 6.77, 14.86], [2.101, 7.765, 14.805], [0.197, 3.792, 14.804], [-3.446, 5.489, 14.892], [-5.907, 4.293, 14.966], [-3.272, 2.767, 15.247], [-1.121, 6.987, 17.843], [-6.923, 4.971, 17.68], [-3.637, 5.225, 17.619], [2.022, 7.121, 17.754], [-1.267, 10.016, 17.937], [0.627, 4.304, 17.7], [-3.899, 8.38, 17.656], [-1.997, 2.538, 17.957], [-1.501, 4.778, 19.435], [-3.506, 10.55, 19.421], [-5.376, 6.602, 19.271], [0.398, 8.534, 19.564], [-4.949, 8.805, 20.911], [-2.977, 3.076, 21.206], [-3.16, 6.297, 21.0], [2.582, 8.173, 21.202], [0.005, 6.326, 21.279], [-5.716, 4.43, 20.921], [-1.816, 8.987, 21.174], [0.133, 3.192, 21.001]]}}], "notes_on_the_results": {"notes": ["the search could add or remove atoms at the chemical potentials given, as if from a reservoir, and the interface energy includes what that gained; had the two crystals been their only source, with pure elements left over, the same cells would give 0.96 J/m², or less if those elements reacted in turn"]}, "run_times": ["structure search with the learned potential PET-MAD, 2 runs (142 to 148 atoms): 614 to 912 s each on 16 vCPUs (AMD EPYC).", "structure search with the learned potential PET-MAD (141 atoms): 1,008 s on 16 vCPUs (AMD EPYC).", "r²SCAN relaxation of a contact's cell in our DFT code (141 atoms): 817 s on 16 vCPUs (Intel Xeon).", "r²SCAN single point of a contact's cell in our DFT code (141 atoms): 96 s on 16 vCPUs (AMD EPYC).", "r²SCAN single point of the bulk semiconductor in our DFT code (2 atoms): 6 s on 16 vCPUs (AMD EPYC).", "r²SCAN single points of the bulk references in our DFT code (2 atoms): 4 s on 16 vCPUs (AMD EPYC).", "r²SCAN single points of the bulk references in our DFT code, 3 runs (1 to 10 atoms): 3 to 10 s each on 8 vCPUs (AMD EPYC)."]}